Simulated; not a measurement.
{"formula": "CaRu2C2", "space_group": "Fddd", "property": "electric field gradients and quadrupole couplings", "method": {"name": "r²SCAN", "program": "dft", "known_error": "In our tests on 74 crystals, 83 quadrupole couplings of various elements lay typically 10% from the measured ones, and within 25% four times in five, though small ones can be far off."}, "notes": ["The gradients are for atoms at rest. Vzz is the tensor's principal value of largest size. A coupling is the size of eQVzz/h, for the isotope's tabulated quadrupole moment Q (Stone, IAEA, INDC(NDS)-0833, 2021)."], "caution": "Some of these results are doubtful; see the notes after them.", "structure": {"origin_choice": 2, "cell": {"a": 6.154, "b": 8.919, "c": 9.797}, "sites": [["Ca", "8a", 0.125, 0.125, 0.125], ["Ru", "16g", 0.125, 0.125, 0.4895], ["C", "16f", 0.125, 0.4434, 0.125]], "relaxed_in": "r²SCAN", "starting_structure": "a calculated one, made by putting other elements into a structure from the Materials Project or the Crystallography Open Database and relaxing it with the learned potential PET-OMat"}, "values": {"sites": {"Ca": {"Vzz_1e21_V_per_m2": 2.04, "asymmetry": 0.94, "Vzz_axis": "along c", "isotope": "43Ca", "quadrupole_coupling_size_MHz": 2.01, "highest_NQR_line_MHz": 0.391}, "Ru": {"Vzz_1e21_V_per_m2": 6.0, "asymmetry": 0.1, "isotope": "101Ru", "quadrupole_coupling_size_MHz": 66.8, "highest_NQR_line_MHz": 20.0}, "C": {"Vzz_1e21_V_per_m2": -2.0, "asymmetry": 0.67}}}, "ground_state": {"method": "r²SCAN", "program": "dft", "energy_above_hull_meV_per_atom": 6, "magnetic_order": "none"}, "notes_on_the_results": {"notes": ["At Ru and C, a coarser mesh of k-points may change the gradient by up to a quarter, or by 0.04 × 10²¹ V/m² where it is small.", "Where the asymmetry is near 1, Vzz's sign and axis say little."]}, "run_times": {"this_property": ["r²SCAN single point with electric field gradients, 2 runs (10 atoms): 10 s (1,372 k-points) and 17 s (2,916 k-points) on 16 vCPUs (AMD EPYC)."]}}